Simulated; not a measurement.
{"step": "Al(N(CH3)2)(CH3)* → Al(N(CH3)2)* + CH3*", "face": "Mo(111)", "about": "Part of a network of reactions for the thermal atomic layer deposition of Mo on itself. The slab was cut from the crystal at rev-vdW-DF2's lattice (a = 3.149 Å), and is 9.7 Å thick, with its lowest 50% of atoms held. In rev-vdW-DF2 its surface energy is 8% above that of the lowest face that was tried, (110). In rev-vdW-DF2's tests of this slab with Cl, CO and an adatom, a finer k-mesh than the energies' moved an energy of adsorption by up to 0.03 eV (1.5%), a wider cell (where the site was the same) by 0.010 eV (0.6%), and more held layers by 0.06 eV (3.7%), where the percentages are of those energies' mean size.", "method": "Plane-wave PAW DFT in our DFT code. rev-vdW-DF2 made the structures and vibrations, from starts that learned potentials proposed, and r²SCAN+rVV10, optB88-vdW and RPBE are single points on those structures. optB88-vdW is close kin to rev-vdW-DF2, so their agreement shows little, and RPBE has no dispersion, so it binds large fragments too weakly. A star marks what is adsorbed. Each fragment is alone in its cell on a clean face, where a film that grows is crowded and rough. Energies are electronic, with no zero-point energy unless they say so. The slab is Mo84, with its lowest 42 atoms held, in a cell of 1.20 nm² by 27.5 Å, with a dipole correction. Its k-mesh is 2×2 shifted for structures and 3×3 shifted for energies, which are extrapolated from a Gaussian smearing of 0.2 eV. Each energy had a search for lower electronic states. rev-vdW-DF2's also tested for a magnet, and the other methods have spin only where it found one. Wavenumbers are with the slab held still, so by the reduced mass the stretch of a bond to one of its atoms is too low, by up to about half where that atom is much the lighter. Reactants and products are each at their lowest found, and apart, from runs that aren't among those timed here. Atoms count as bonded within 1.22 times the sum of their covalent radii plus 0.1 Å, and hollows of different stacking aren't told apart.", "search": "The learned potential PET-MAD began 18 scans and 40 guesses with the bonds half made, and refined the lowest, which it also tried at 24 other places. Another learned potential climbed from 32 copies of the lowest tops. DFT tried 4 of the lowest paths, and a lower one may exist. Moves between sites and conformers are taken to be faster than the step. One calculator jumped between all these structures, which is the likely cause of any warning on its trajectory's energy.", "known_errors": ["Against 15 barriers of small molecules on Ru, Rh, Ir and NiAl, derived from measurements (three are those of functionals that match molecular beams, one of them RPBE), the mean absolute error was 0.41 eV (46% of the mean size) in rev-vdW-DF2, 0.50 (55%) in r²SCAN+rVV10, 0.35 (39%) in optB88-vdW and 0.16 (18%) in RPBE. On average rev-vdW-DF2 put the 7 from the gas 0.56 eV (77%) too low, the 5 splittings on the surface 0.29 eV (31%) too low and the 3 recombinations 0.28 eV (22%) too high. In rev-vdW-DF2, 29 differences between them of over 0.2 eV (0.87 on average) were 58% off, and 86% had the right sign. So rev-vdW-DF2 missed our pass mark (0.2 eV and 25%, with differences under 50% off and 85% right in sign). RPBE met it. Trends between faces are barely tested. No measured case had a halogen, a precursor or a large ligand, or was on Mo or a silicide.", "In all 26 whole reactions that were checked against tabulated enthalpies (of metal halides, carbonyls and RuO₄), all four methods put the way from the gaseous precursor to the film too far uphill, by a mean 1.6 to 1.9 eV a molecule (47% to 57% of the mean size). Their spread doesn't show this error, and how it's shared among the steps is unknown.", "A random 162 steps were searched again on PET-MAD alone, about three times as hard and from another seed. In rev-vdW-DF2 its top was over 0.1 eV lower (about 14% of a typical barrier) in 24, and that much higher in 11. Only 10 of the lower ones were converged saddles that lead to the products, and those were at most 0.5 eV lower.", "As a test of the program alone, VASP made r²SCAN+rVV10 single points on the same structures for 1099 steps of smaller fragments without spin. Its barriers differed from our DFT code's by a mean 0.004 eV (0.6% of their mean size), and by at most 0.03."], "outcome": "The top is a saddle that was converged on DFT's forces, with a negative curvature along its mode. DFT relaxations from its two sides gave the structures before and after it. Those could stop at 0.05 eV/Å, so either may be a shelf and no true minimum.", "top_above_the_reactants_eV": {"rev-vdW-DF2": 0.41, "r²SCAN+rVV10": 0.49, "optB88-vdW": 0.37, "RPBE": 0.33, "range": "0.16 eV, 40% of their mean size (0.12 eV without RPBE)"}, "reaction_energy_eV": {"rev-vdW-DF2": -0.06, "r²SCAN+rVV10": -0.08, "optB88-vdW": -0.04, "RPBE": -0.04, "range": "0.04 eV, of values near zero (0.04 eV without RPBE)", "signs": "agree"}, "rates": {"about": "By transition-state theory, at kT/h over the highest in free energy of the top and the two sides, with no tunnelling, diffusion or count of equivalent paths. Where two fragments meet, a constant is per site, and is to be multiplied by both coverages. The adsorbate's atoms vibrate harmonically on a rigid slab, with imaginary modes and those under 50 cm⁻¹ raised to that, which understates the entropy of what is loosely bound.", "°C": [200, 300, 400], "forward": {"rev-vdW-DF2_zero_point_change_to_the_top_eV": -0.04, "rev-vdW-DF2_prefactor_over_the_top_at_300_°C_per_s": "4.9e+13", "log10_rate_constant_per_s": {"rev-vdW-DF2": [9.7, 10.4, 11.0], "r²SCAN+rVV10": [8.8, 9.7, 10.4], "optB88-vdW": [10.1, 10.8, 11.3], "RPBE": [10.6, 11.2, 11.6], "range": [1.8, 1.5, 1.2], "range_without_RPBE": [1.3, 1.1, 0.9]}}, "backward": {"rev-vdW-DF2_zero_point_change_to_the_top_eV": -0.02, "rev-vdW-DF2_prefactor_over_the_top_at_300_°C_per_s": "3.4e+13", "log10_rate_constant_per_s": {"rev-vdW-DF2": [8.6, 9.5, 10.2], "r²SCAN+rVV10": [7.5, 8.6, 9.4], "optB88-vdW": [9.2, 10.0, 10.6], "RPBE": [9.7, 10.5, 11.0], "range": [2.2, 1.9, 1.6], "range_without_RPBE": [1.7, 1.4, 1.2]}}}, "in_rev-vdW-DF2": {"apart": {"Al(N(CH3)2)(CH3)*": "Al to 7 Mo; C to 1 Mo; N to 1 Mo", "Al(N(CH3)2)*": "Al to 7 Mo; N to 1 Mo", "CH3*": "C to 3 Mo"}, "along_the_path": {"before": {"eV_against_the_top_on_the_structures_mesh": -0.4, "parting_Al1–C2_Å": 2.22, "bonded": "Al to 7 Mo; C to 1 Mo; N to 1 Mo"}, "top": {"eV_against_the_top_on_the_structures_mesh": 0.0, "parting_Al1–C2_Å": 3.77, "bonded": "Al to 7 Mo; C to 1 Mo; N to 1 Mo"}, "after": {"eV_against_the_top_on_the_structures_mesh": -0.54, "parting_Al1–C2_Å": 4.73, "bonded": "Al to 7 Mo; C to 3 Mo; H to 1 Mo; N to 1 Mo"}}, "at_the_top": {"bonds_to_the_slab_Å": {"Al1–Mo(s)": [2.63, 2.74, 2.77, 2.84, 3.02, 3.04, 3.1], "C2–Mo(s)": [2.19], "N10–Mo(s)": [2.27]}, "own_bonds_Å": {"Al1–N10": 1.94, "C6–N10": 1.48, "N10–C11": 1.48}, "bader_charge_e": -0.22, "bader_charges_e": {"Al1": 0.98, "C2": -0.41, "C6": 0.29, "N10": -1.34, "C11": 0.3}, "work_function_eV": {"clean": 4.27, "with_it": 3.97}, "d_band_centre_of_the_bonded_atoms_when_clean_eV": -0.17, "largest_move_of_a_slab_atom_Å": 0.18, "wavenumbers_cm-1": "117i 20i 73 82 103 122 165 174 220 235 249 265 336 397 399 433 482 513 893 1016 1074 1089 1098 1127 1202 1351 1358 1379 1402 1416 1430 1432 1449 2877 2881 2885 2934 2940 2950 2963 2978 2986", "structure_Å": "Al1 0.00 0.00 1.03; C2 -2.25 -2.81 2.15; H3 -1.52 -2.33 2.82; H4 -3.26 -2.46 2.44; H5 -2.19 -3.90 2.32; C6 2.13 0.66 2.96; H7 2.05 1.62 2.44; H8 3.19 0.45 3.16; H9 1.60 0.73 3.93; N10 1.54 -0.42 2.14; C11 1.58 -1.69 2.89; H12 1.08 -1.57 3.87; H13 2.62 -2.00 3.08; H14 1.08 -2.48 2.33; Mo(s) 0.01 -0.07 -1.61; Mo(s) -2.48 0.41 -0.65; Mo(s) 0.81 -2.45 -0.70; Mo(s) 1.68 1.86 -0.70; Mo(s) -0.83 2.41 0.01; Mo(s) 2.56 -0.56 0.12; Mo(s) -1.72 -2.07 0.15"}}, "run_times": ["a search for a fragment's poses with the learned potential PET-MAD (98 atoms): 925 s on 16 vCPUs (Intel Xeon).", "a search for a step's saddles with the learned potential PET-MAD (98 atoms): 781 s on 16 vCPUs (AMD EPYC).", "rev-vdW-DF2 search for a saddle and its ends in our DFT code, with the learned potential PET-MAD choosing the steps, 2 runs (98 atoms): 822 to 2,390 s each on 16 vCPUs (AMD EPYC, Intel Xeon).", "rev-vdW-DF2 relaxation of a slab in our DFT code (84 atoms): 71 s on 16 vCPUs (Intel Xeon).", "rev-vdW-DF2 single point on a slab in our DFT code, with a search for lower electronic states, 3 runs (84 to 98 atoms): 73 to 595 s each on 16 vCPUs (AMD EPYC, Intel Xeon).", "r²SCAN+rVV10 single point on a slab in our DFT code, with a search for lower electronic states, 2 runs (84 to 98 atoms): 220 to 296 s each on 16 vCPUs (AMD EPYC).", "optB88-vdW single point on a slab in our DFT code, with a search for lower electronic states, 2 runs (84 to 98 atoms): 70 to 158 s each on 16 vCPUs (AMD EPYC).", "RPBE single point on a slab in our DFT code, with a search for lower electronic states, 2 runs (84 to 98 atoms): 80 to 402 s each on 16 vCPUs (AMD EPYC, Intel Xeon).", "searches for saddles and their ends with a learned potential, and not DFT (98 atoms): 11 s on one shared H100.", "rev-vdW-DF2 force constants of an adsorbate by finite differences in our DFT code, 3 runs (98 atoms): 1,079 to 4,833 s each on 16 vCPUs (Intel Xeon)."]}